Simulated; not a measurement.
{"formula": "LaMoN3", "space_group": "C2/c", "property": "effective masses", "method": {"name": "r²SCAN without spin–orbit coupling or phonons, as the bare bands' conductivity masses, averaged over each edge's carriers at 300 K", "program": "The DFT code and BoltzTraP2 26.3.1", "known_error": "In our tests against HSE06 with spin–orbit coupling, r²SCAN's mean masses were 8% off for the electrons of 12 semiconductors and 13% off for the holes of nine, which were mostly too light."}, "notes": ["A carrier's mass is the harmonic mean over directions.", "The distance to the next band is the least at one k-point, among the states within 0.1 eV of the edge.", "Coordinates of k are in the reciprocal axes of the conventional cell.", "The remaining notes are on the crystal's structure and ground state.", "The gap in r²SCAN is typically 20 to 30% too narrow, by our tests."], "values": {"electron_mass_mₑ": 2.3, "electron_masses_by_direction_mₑ": {"at 5° from c": 1.2, "at 5° from the normal to the bc plane": 3.9, "along b": 4.8}, "electron_density_of_states_mass_mₑ": 4.8, "effective_density_of_conduction_states_at_300_K_per_cm3": 2.7e+20, "conduction_bottom_at": "near k = (0.86, 0, −0.14)", "distance_to_the_next_conduction_band_eV": 0.11, "hole_mass_mₑ": 2.6, "hole_masses_by_direction_mₑ": {"at 8° from the normal to the bc plane": 1.6, "at 8° from c": 3.1, "along b": 5.0}, "hole_density_of_states_mass_mₑ": 6.3, "effective_density_of_valence_states_at_300_K_per_cm3": 4e+20, "valence_top_at": "near k = (0.44, 0.31, 0.12)", "distance_to_the_next_valence_band_eV": 0.0}, "structure": {"cell": {"a": 10.797, "b": 10.099, "c": 6.294, "beta": 107.72}, "sites": [["La", "4e", 0, 0.0927, 0.25], ["La", "4e", 0, 0.6833, 0.25], ["Mo", "8f", 0.2093, 0.4102, 0.2539], ["N", "8f", 0.1149, 0.112, 0.6545], ["N", "8f", 0.1333, 0.2594, 0.1453], ["N", "8f", 0.1506, 0.4778, 0.4986]], "relaxed_in": "r²SCAN", "starting_structure": "a calculated one from the Materials Project"}, "ground_state": {"method": "r²SCAN", "program": "dft", "energy_above_hull_meV_per_atom": 0, "magnetic_order": "none"}, "run_times": {"this_property": ["r²SCAN single point with band energies, 5 runs (20 atoms, 36 k-points): from 9 s (bands at 51 k-points) to 27 s (bands at 320 k-points) on 16 vCPUs (AMD EPYC), summing to 1.9 min.", "r²SCAN single point with band energies (20 atoms, 36 k-points, bands at 2 k-points): 15 s on 4 vCPUs (AMD EPYC).", "BoltzTraP2, band interpolation and Boltzmann transport (20 atoms, 11 bands, 562 irreducible k-points): 9 s on 4 vCPUs (AMD EPYC).", "Together these used 31 vCPU-minutes."]}}